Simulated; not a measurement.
{"formula": "Mg10Si3O14(OH)4", "space_group": "Pnnm", "property": "relaxed structure and ground state", "method": {"name": "r²SCANh", "program": "dft", "in_general": "The crystal is relaxed with density functional theory in a plane-wave PAW code, using r²SCANh, a hybrid of r²SCAN with a tenth of exact exchange, with spin. DFT starts from a learned potential's guess (PET-MAD or PET-OMat) where that lies near the starting structure, and from the starting structure too where the guess goes far. A few collinear magnetic orders are tried wherever a moment survives, and the relaxation keeps the starting symmetry unless such an order lowers it. All this is at 0 K, for perfectly ordered crystals, without zero-point energy, spin–orbit coupling, a Hubbard U or long-range dispersion forces. Here r²SCAN relaxes each crystal first and searches its magnetic orders. r²SCANh then relaxes it again on a coarser k-mesh, and its energy is corrected to the usual mesh by the change that r²SCAN shows between the two. That leaves an error of about 2 meV per atom in an insulator, and up to 20 in a metal. Where both functionals give a crystal no moments and a gap of over 0.15 eV, and r²SCAN shows that the coarser mesh displaces its structure, that is corrected in the same way."}, "structure": {"cell": {"a": 5.084, "b": 13.942, "c": 8.696}, "sites": [["Mg", "4e", 0, 0, 0.3418], ["Mg", "4f", 0, 0.5, 0.3214], ["Mg", "4g", 0.3315, 0.1736, 0], ["Mg", "8h", 0.1577, 0.8235, 0.176], ["H", "8h", 0.0781, 0.1915, 0.3976], ["Si", "2a", 0, 0, 0], ["Si", "4g", 0.0146, 0.3763, 0], ["O", "4g", 0.0075, 0.2586, 0], ["O", "4g", 0.2927, 0.5856, 0], ["O", "4g", 0.3042, 0.9211, 0], ["O", "8h", 0.0182, 0.2475, 0.3414], ["O", "8h", 0.1447, 0.0732, 0.1451], ["O", "8h", 0.1683, 0.4135, 0.1565]], "relaxed_in": "r²SCANh", "starting_structure": "a published one from the Crystallography Open Database, whose coordinates are uncertain", "before_relaxation": {"space_group": "Pnn2", "cell": {"a": 5.109, "b": 14.024, "c": 8.733}, "sites": [["Mg", "2a", 0, 0, 0], ["Mg", "2a", 0, 0, 0.317], ["Mg", "2b", 0, 0.5, 0.3339], ["Mg", "2b", 0, 0.5, 0.9755], ["Mg", "4c", 0.1539, 0.176, 0.8383], ["Mg", "4c", 0.1642, 0.1775, 0.4873], ["Mg", "4c", 0.1721, 0.3269, 0.1572], ["H", "4c", 0.1, 0.8, 0.0625], ["H", "4c", 0.18, 0.73, 0.2125], ["Si", "2a", 0, 0, 0.6548], ["Si", "4c", 0.0141, 0.6234, 0.6574], ["O", "4c", 0.0048, 0.7402, 0.6555], ["O", "4c", 0.012, 0.7552, 0.0005], ["O", "4c", 0.022, 0.7505, 0.3174], ["O", "4c", 0.144, 0.924, 0.5094], ["O", "4c", 0.147, 0.9298, 0.8006], ["O", "4c", 0.153, 0.5855, 0.5026], ["O", "4c", 0.185, 0.5889, 0.8146], ["O", "4c", 0.1931, 0.5783, 0.1575], ["O", "4c", 0.2088, 0.9153, 0.1689]]}}, "values": {"volume_Å3_per_atom": 8.8, "density_g_per_cm3": 3.34, "formation_energy_eV_per_atom": -2.724, "band_gap_eV": 7.08, "least_direct_gap_eV": 7.08, "magnetic_order": "none"}, "measured": ["Measured at an unlisted temperature: a = 5.089 Å, b = 13.968 Å and c = 8.696 Å (Pacalo and Parise, American Mineralogist 77, 681, 1992; COD 9001445). That crystal was made under high pressure. The relaxed volume is 0.3% smaller. In the measured cell, the relaxed fractional coordinates put every atom within 0.10 Å of its measured place.", "The calculation began from the structure of COD 9007379 (Koch-Müller et al., Physics and Chemistry of Minerals, 2005)."], "notes_on_the_results": {"notes": ["Relaxed Mg₁₀Si₃O₁₄(OH)₄: space group Pnnm, 70 atoms in the primitive cell, 8.80 Å³ per atom, 3.34 g/cm³", "The crystal began in space group Pnn2 with 70 atoms in the primitive cell, and ended within 0.03 Å of this higher symmetry.", "Neighbours: Mg1, Mg2 and Mg3 have 6 O at 2.00 to 2.27 Å [MgO₆ octahedron, uneven bonds, angles 73 to 100°]. Mg4 has 6 O at 1.96 to 2.18 Å [MgO₆ octahedron, uneven bonds, angles 75 to 100°]. H has 1 O at 0.97 Å, and faces 1 O at 1.85 Å (O–H···O 177°). Si1 has 6 O (4 at 1.78 and 2 at 1.90 Å) [SiO₆ octahedron]. Si2 has 4 O (1 at 1.64 and 3 at 1.65 Å) [SiO₄ tetrahedron]. O1 and O6 have 1 Si at 1.64 to 1.65 Å and 3 Mg at 2.03 to 2.12 Å. O2 has 1 Si at 1.65 Å and 2 Mg at 2.10 Å. O3 has 1 Si at 1.90 Å and 5 Mg (2 at 2.15, 2 at 2.18 and 1 at 2.27 Å). O4 has 1 H at 0.97 Å and 3 Mg (1 at 1.96, 1 at 1.97 and 1 at 2.00 Å). O5 has 1 Si at 1.78 Å and 4 Mg (1 at 2.10, 1 at 2.11 and 2 at 2.12 Å). The shortest Mg–Mg distance is 2.75 Å, Mg–Si 2.95 Å and Si–Si 3.45 Å.", "DFT ends in this structure both from the starting structure and from a learned potential's guess. Those two relaxations were in r²SCAN, from whose result r²SCANh went on.", "Formation energy: −2.724 eV per atom, from hcp Mg (space group P6_3/mmc), H₂ molecules, Si (space group Fd-3m) and O₂ molecules.", "Magnetism: no moments.", "r²SCAN had relaxed the crystal to 8.88 Å³ per atom.", "The first relaxation, in r²SCAN, raised the starting structure's symmetry, so r²SCANh began with the higher symmetry.", "Band gap (r²SCANh): 7.08 eV, direct, at Γ. On this structure r²SCAN's gap is 6.17 eV, and direct."]}, "run_times": {"this_calculation": ["The learned potential PET-MAD, first guess at the structure, which DFT may not use (70 atoms): 20 s on 4 vCPUs (AMD EPYC).", "r²SCAN single point, 4 runs (70 atoms): from 14 s (60 k-points) to 30 s (16 k-points, spin-polarised) on 16 vCPUs (AMD EPYC), summing to 92 s.", "r²SCAN single point (70 atoms, 6 k-points): 21 s on 4 vCPUs (AMD EPYC).", "r²SCAN relaxation, 2 runs (70 atoms): 39 s (12 k-points, 10 steps) and 45 s (16 k-points, 7 steps) on 16 vCPUs (Intel Xeon).", "r²SCANh relaxation (70 atoms, 6 k-points, 5 steps): 73 s on 16 vCPUs (AMD EPYC).", "r²SCAN single point with band energies, 2 runs (70 atoms, 16 k-points): 19 s (bands at 5 k-points) and 32 s (bands at 46 k-points) on 16 vCPUs (AMD EPYC).", "r²SCANh single point with band energies (70 atoms, 18 k-points, bands at 2 k-points): 65 s on 32 vCPUs (Intel Xeon).", "Together these used 2.0 vCPU-hours."]}}